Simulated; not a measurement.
{"formula": "Zn5SeS4", "space_group": "I-4m2", "property": "point defect", "of": {"defect": "Mn on Zn's site", "site": ["Zn", "4e", 0, 0, 0.1957]}, "method": {"name": "HSE06 supercell at one k-point, with the atoms held where r²SCAN left them after a search in PBEsol, and corrected for its size", "program": "VASP 6.6.1, with our DFT code for the band gap and the permittivities, and pydefect 0.10.1 for the correction", "known_error": "Twelve levels of V to Ni in five semiconductors, none an oxide or halide, lay 0.2 eV too near the valence band on average and up to 0.75."}, "notes": ["Charges from +3 to −1 were calculated, in a supercell of 90 atoms whose images lie 11.6 Å apart. There, at one mean-value k-point, away from Γ, VASP relaxed 29 defect structures with PBEsol, and then, with r²SCAN, the best at each charge that the defect held. A relaxation stops, often at its first step in the second functional, once it is predicted to gain under 4 meV more in the first or 8 meV in the second, and that gain is counted. One that runs out of steps may have up to 50 meV left. The size correction (after Kumagai and Oba) uses a static permittivity of 8.7. Of three sites it is on the one that is lowest at a charge of +3, by 0.14 and 0.21 eV in PBEsol. Its other charges were started only there, and on another site its levels may differ.", "Where Mn has a partly filled d or f shell, its levels are less sure, since its structures and spins come from semilocal functionals, and a hybrid too can misplace such a shell.", "Only the nearest neighbours are listed, so longer bonds may be left out.", "The remaining notes are on the crystal's structure and ground state.", "The gap in r²SCAN is typically 20 to 30% too narrow, by our tests."], "caution": "Some of these results are doubtful; see the notes after them.", "values": {"host_band_gap_eV": 3.05, "stable_charges": [0], "transition_levels": []}, "structure": {"cell": {"a": 3.851, "c": 27.201}, "sites": [["Zn", "2a", 0, 0, 0], ["Zn", "4e", 0, 0, 0.1957], ["Zn", "4e", 0, 0, 0.4022], ["Se", "2c", 0, 0.5, 0.25], ["S", "4f", 0, 0.5, 0.0489], ["S", "4f", 0, 0.5, 0.6468]], "relaxed_in": "r²SCAN", "starting_structure": "a calculated one from the Materials Project"}, "ground_state": {"method": "r²SCAN", "program": "our DFT code", "energy_above_hull_meV_per_atom": 6, "magnetic_order": "none"}, "notes_on_the_results": {"notes": ["VASP then ran HSE06 on three of the defect's structures and on the perfect cell, with the atoms held. Those are the states that were stable in r²SCAN or might become so, with any other spin that lay lowest in PBEsol but that neither of the two could hold, and the hybrid hasn't tested any other charge. The valence-band top is the perfect cell's highest level, moved by r²SCAN's step from its k-point to the true top, and the gap of 3.0 eV is HSE06's by our DFT code.", "The defect is neutral at every Fermi level, with no level found in the gap. No positive state was found to be stable in the gap (though the crossing (+1/0) lies only 0.04 eV inside the valence band). No negative state was found to be stable in the gap.", "Counting from the valence-band top, the study from r²SCAN's energies, in the same gap, has no level in the gap.", "At a charge of 0, with five unpaired electrons and 97% of the atoms' spin on one Mn, it has 2 S at 2.40 Å and 2 Se at 2.51 Å, where Zn had 2 S at 2.34 Å and 2 Se at 2.43 Å.", "In HSE06 some of the charge is in a band at a charge of +3, so that state is left out.", "HSE06 often makes so wide a gap too narrow, by a few tenths of an eV or, in the widest, by over 2 eV, so levels may lie further from one edge or both than is given, and one just inside the true gap may be missed."]}, "run_times": {"this_property": ["Our DFT code, r²SCAN single point (10 atoms, 49 k-points): 9 s on 4 vCPUs (AMD EPYC).", "Our DFT code, HSE06 single point (10 atoms, 49 k-points): 41 s on 16 vCPUs (AMD EPYC).", "Our DFT code, r²SCAN single point with band energies (10 atoms, 144 k-points, bands at 4 k-points): 14 s on 4 vCPUs (AMD EPYC).", "Our DFT code, r²SCAN DFPT Γ-point phonons, permittivity and Born charges with their ground state (10 atoms, 81 k-points, further k-points of its own for the field's response): 33 s on 16 vCPUs (AMD EPYC).", "pydefect, finite-size charge corrections, 32 runs: 2 to 4 s each on 4 vCPUs, summing to 93 s.", "Its runs, timed or not, include those on the perfect crystal, and the semilocal search for the defect's structures."]}}